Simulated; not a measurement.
{"formula": "Ba2Ag3Zn4In", "space_group": "P-4m2", "property": "Bader charges", "method": {"name": "r²SCAN, with Bader's analysis of the density", "program": "our DFT code", "known_error": "In our tests on over 100 crystals, our DFT code's and VASP's mean charges of an element differed by 0.01 e in the median, and by about 0.3 e at most, in perchlorates, where our DFT code's match a calculation with all the electrons."}, "notes": ["Sites are numbered by element in the order of the structure's list, and are given only where an element's atoms differ by 0.05 e or more.", "A Bader charge is not an oxidation state: in a salt it's usually smaller, and in an alloy it also counts how the atoms share the space.", "Our own script averages the atoms' charges, and gives any maximum of the density on a bond between two like atoms of a non-metal or metalloid to those atoms.", "Electrons between the atoms, as in an electride, count as an atom's unless the density has a maximum there."], "values": {"mean_charges_e": {"Ba": 1.26, "Ag": -0.62, "Zn": -0.11, "In": -0.23}, "charges_of_unlike_sites_e": {"Ag1": -0.48, "Ag2": -0.68, "Zn1": 0.0, "Zn2": -0.01, "Zn3": -0.22}, "mean_basin_volumes_Å3": {"Ba": 27.4, "Ag": 25.7, "Zn": 20.0, "In": 26.5}}, "structure": {"cell": {"a": 4.667, "c": 10.936}, "sites": [["Ba", "2g", 0, 0.5, 0.255], ["Ag", "1a", 0, 0, 0], ["Ag", "2g", 0, 0.5, 0.6196], ["Zn", "1c", 0.5, 0.5, 0.5], ["Zn", "1d", 0, 0, 0.5], ["Zn", "2g", 0, 0.5, 0.8671], ["In", "1b", 0.5, 0.5, 0]], "relaxed_in": "r²SCAN", "starting_structure": "a calculated one from the Alexandria database"}, "ground_state": {"method": "r²SCAN", "program": "our DFT code", "energy_above_hull_meV_per_atom": 67, "magnetic_order": "none"}, "run_times": {"this_property": ["Our DFT code, r²SCAN single point with Bader charges (10 atoms, 384 k-points): 43 s on 4 vCPUs (AMD EPYC)."]}}